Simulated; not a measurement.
{"formula": "Tl3PaV2Se6", "space_group": "C2/m", "property": "relaxed structure and formation energy", "method": {"name": "r²SCAN+rVV10", "program": "dft", "known_error": "On compounds of Pa to Cm in our tests, with or without rVV10, it missed over 50 measured formation enthalpies by 0.07 to 0.08 eV per atom and 147 volumes by 2.2% on average. Its competing phases and elements may have used any of our builds. Put on one zero, their energies agreed within 0.13 meV per atom in nine of ten, but about one magnetic run in fifty ended in another state."}, "notes": ["A learned potential took the relaxation's first steps, and DFT finished it. No distortion of lower symmetry was looked for, except any that an order of spins or orbitals brings, so the crystal may be unstable against one.", "The values with spin–orbit coupling rest on a further run, with no atom moved and the spins started along c. All the others leave it out. With Pa to Cm we haven't tested the coupling's effect on the formation energy against measurement, and it can differ much between functionals and between programs.", "The hull is built from a list of measured and predicted phases of these elements, in the same method. Most of those were relaxed by a learned potential and then loosely by DFT, which in a few left the potential's cell as it was.", "In our tests the cohesive energies of 22 transition metals missed by 0.4 eV per atom on average, and a compound carries its elements' errors in proportion.", "In our tests the cohesive energies of Th to Cm missed by up to 1 eV per atom.", "Without spin–orbit coupling, which lowers free atoms of Tl, Pb, Bi and Po, the cohesive energy is too high.", "A label such as Tl1 counts that element's sites, in the structure's order.", "Our list of phases has no other structure of this formula, so none was compared.", "Few compounds of Pa have been made, so a missing competing phase is likelier than usual.", "Protactinium has no stable isotope, so this crystal is radioactive.", "Its gap is called direct or indirect in the zone of the magnetic cell, which is twice as large as the crystal's primitive cell and folds its bands.", "Without a U, the gap in r²SCAN+rVV10 of a compound with moments on an open d shell can be several times too narrow.", "r²SCAN+rVV10 can choose the wrong magnetic order, or give one to a crystal that really has none."], "caution": "Some of these results are doubtful; see the notes after them.", "values": {"formation_energy_eV_per_atom": -1.009, "energy_above_hull_meV_per_atom": 0, "cohesive_energy_eV_per_atom": 4.34, "band_gap_eV": 0.61, "gap_is_direct": false, "least_direct_gap_eV": 0.72, "density_g_per_cm3": 7.78, "volume_Å3_per_atom": 25.25, "magnetic_order": "antiferromagnetic", "kind_of_order_is_decided_in_this_method": true, "net_moment_μB_per_formula_unit": 0.0, "formation_energy_with_spin_orbit_eV_per_atom": -0.98, "band_gap_with_spin_orbit_eV": 0.52, "dimensions_of_bonding": 3, "is_polar": false, "nearest_neighbours_Å": {"V–Se": 2.66, "Pa–Se": 2.77, "Tl–Se": 3.22}, "neighbours": {"Tl1": "6 Se (2 at 3.22 and 4 at 3.27 Å)", "Tl2": "6 Se (2 at 3.23 and 4 at 3.29 Å) and 6 Tl at 3.74 to 3.94 Å", "Pa": "6 Se (2 at 2.77 and 4 at 2.79 Å) [PaSe₆ octahedron]", "V": "6 Se (2 at 2.66, 2 at 2.67 and 2 at 2.68 Å) [VSe₆ octahedron, angles 85 to 93°]", "Se1": "2 V at 2.67 Å, 1 Pa at 2.77 Å and 3 Tl (1 at 3.22 and 2 at 3.29 Å)", "Se2": "2 V at 2.66 and 2.68 Å, 1 Pa at 2.79 Å and 3 Tl (1 at 3.23, 1 at 3.27 and 1 at 3.29 Å)"}, "shortest_distances_of_other_pairs_Å": {"V–V": 3.82, "Pa–V": 3.84}, "lowest_mixture_of_other_formulas": [{"formula": "Tl4PaSe4", "space_group": "C2/m", "share_of_atoms": 0.375, "formation_energy_eV_per_atom": -0.884, "structure_is_from": "Alexandria"}, {"formula": "V3Se4", "space_group": "C2/m", "share_of_atoms": 0.292, "formation_energy_eV_per_atom": -1.055, "structure_is_from": "the Materials Project"}, {"formula": "Tl2PaSe3", "space_group": "Fddd", "share_of_atoms": 0.25, "formation_energy_eV_per_atom": -1.08, "structure_is_from": "Alexandria"}, {"formula": "VSe", "space_group": "P6_3/mmc", "share_of_atoms": 0.083, "formation_energy_eV_per_atom": -1.064, "structure_is_from": "the Materials Project"}], "energy_above_that_mixture_meV_per_atom": -11}, "structure": {"cell": {"a": 6.667, "b": 11.619, "c": 8.145, "beta": 106.13}, "sites": [["Tl", "2a", 0, 0, 0], ["Tl", "4g", 0, 0.339, 0], ["Pa", "2d", 0, 0.5, 0.5], ["V", "4h", 0, 0.1695, 0.5], ["Se", "4i", 0.2147, 0, 0.6907], ["Se", "8j", 0.2397, 0.3271, 0.6983]], "relaxed_in": "r²SCAN+rVV10", "before_relaxation": {"source": "a calculated one from the Alexandria database", "space_group": "C2/m", "cell": {"a": 6.712, "b": 11.629, "c": 8.268, "beta": 106.05}, "sites": [["Tl", "2a", 0, 0, 0], ["Tl", "4g", 0, 0.3402, 0], ["Pa", "2d", 0, 0.5, 0.5], ["V", "4h", 0, 0.1676, 0.5], ["Se", "4i", 0.2088, 0, 0.6868], ["Se", "8j", 0.2421, 0.3232, 0.6917]]}}, "notes_on_the_results": {"notes": ["Through its 6 Se, each Tl shares edges with 6 Tl, 2 Pa and 4 V, and corners with 2 Pa and 4 V. Through its 6 Se, Pa shares edges with 6 Tl and 6 V, and corners with 6 Tl. Through its 6 Se, V shares edges with 6 Tl, 3 Pa and 3 V, and corners with 6 Tl.", "The formation energy is relative to hcp Tl, tetragonal Pa, bcc V and trigonal Se.", "Spin–orbit coupling changes the gap by at most a third, and on average narrows the direct gaps by under a third of the least one, so the bands are taken not to be inverted by it. Its band edges weren't searched for again with spin–orbit coupling, so its gap with that may be too wide."]}, "run_times": {"relaxation_and_ground_state": ["The learned potential PET-OMat, first guess at the structure, which DFT may not use (12 atoms): 11 s on 4 vCPUs (AMD EPYC).", "r²SCAN+rVV10 single point, 5 runs (12 atoms): from 6 s (45 k-points, light settings) to 22 s (30 k-points, spin-polarised) on 4 vCPUs, summing to 64 s.", "r²SCAN+rVV10 single point, 15 runs (spin-polarised): from 8 s (24 atoms, 24 k-points, light settings) to 31 s (48 atoms, 15 k-points, light settings) on 16 vCPUs, summing to 4.3 min.", "r²SCAN+rVV10 relaxation, 5 runs (spin-polarised): from 23 s (12 atoms, 160 k-points, 2 steps) to 53 s (24 atoms, 30 k-points, 6 steps) on 16 vCPUs (Intel Xeon), summing to 3.0 min.", "r²SCAN+rVV10 single point (12 atoms, 45 k-points, spin-polarised, light settings): 27 s on 4 vCPUs (AMD EPYC).", "r²SCAN+rVV10 single point, 2 runs (spin-polarised, light settings): 42 s (24 atoms, 30 k-points) and 47 s (48 atoms, 15 k-points) on 16 vCPUs.", "r²SCAN+rVV10 single point with band energies, 4 runs (24 atoms, spin-polarised): from 30 s (80 k-points, bands at 22 k-points) to 76 s (80 k-points, bands at 79 k-points) on 16 vCPUs, summing to 3.0 min.", "r²SCAN+rVV10+SOC single point with band energies (24 atoms, 30 k-points, bands at 12 k-points): 2.2 min on 16 vCPUs (Intel Xeon).", "Together these used 3.9 vCPU-hours."]}}